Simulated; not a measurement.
{"formula": "TaRuB", "space_group": "Pmma", "property": "relaxed structure and formation energy", "method": {"name": "r²SCAN", "program": "dft", "known_error": "On alloys and other crystals with few anions or none in our tests, it missed measured formation enthalpies by 0.05 eV per atom and volumes by 1.5% on average. Its competing phases and elements may have used one too. Put on one zero, their energies agreed within 0.13 meV per atom in nine of ten, but about one magnetic run in fifty ended in another state."}, "notes": ["A learned potential took the relaxation's first steps, and DFT finished it. No distortion of lower symmetry was looked for, except any that an order of spins or orbitals brings, so the crystal may be unstable against one.", "The values with spin–orbit coupling rest on a further run, with no atom moved. All the others leave it out.", "The hull is built from a list of measured and predicted phases of these elements, in the same method. Most of those were relaxed by a learned potential and then loosely by DFT, which in a few left the potential's cell as it was.", "In our tests the cohesive energies of 22 transition metals missed by 0.4 eV per atom on average, and a compound carries its elements' errors in proportion.", "The states at the Fermi level are averaged over about 0.1 eV.", "A label such as Ta1 counts that element's sites, in the structure's order.", "The formation energy is relative to bcc Ta, hcp Ru and α-rhombohedral B.", "A real form can lie above another if it is made at high pressure or temperature. DFT can also misrank two forms, as r²SCAN puts rutile above anatase, and hcp Co above bcc."], "structure": {"cell": {"a": 10.823, "b": 3.18, "c": 6.323}, "sites": [["Ta", "2e", 0.25, 0, 0.1443], ["Ta", "4i", 0.044, 0, 0.7775], ["Ru", "2f", 0.25, 0.5, 0.7984], ["Ru", "4j", 0.1251, 0.5, 0.4263], ["B", "2e", 0.25, 0, 0.5508], ["B", "4j", 0.0841, 0.5, 0.05]], "relaxed_in": "r²SCAN", "before_relaxation": {"source": "a calculated one from the Materials Project", "space_group": "Pmma", "cell": {"a": 10.822, "b": 3.148, "c": 6.314}, "sites": [["Ta", "2e", 0.25, 0, 0.144], ["Ta", "4i", 0.0436, 0, 0.778], ["Ru", "2f", 0.25, 0.5, 0.7984], ["Ru", "4j", 0.125, 0.5, 0.4265], ["B", "2e", 0.25, 0, 0.551], ["B", "4j", 0.0839, 0.5, 0.0499]]}}, "values": {"formation_energy_eV_per_atom": -0.67, "energy_above_hull_meV_per_atom": 15, "cohesive_energy_eV_per_atom": 7.48, "band_gap_eV": 0.0, "states_at_fermi_level_per_eV_per_atom": 0.53, "unenhanced_sommerfeld_coefficient_mJ_per_K2_per_mol_of_atoms": 1.24, "density_g_per_cm3": 13.41, "volume_Å3_per_atom": 12.09, "magnetic_order": "none", "formation_energy_with_spin_orbit_eV_per_atom": -0.672, "band_gap_with_spin_orbit_eV": 0.0, "states_at_fermi_level_with_spin_orbit_per_eV_per_atom": 0.54, "dimensions_of_bonding": 3, "is_polar": false, "nearest_neighbours_Å": {"B–B": 1.93, "Ru–B": 2.23, "Ta–B": 2.37}, "neighbours": {"Ta1": "5 B (4 at 2.47 and 1 at 2.57 Å), 6 Ru (2 at 2.70 and 4 at 2.74 Å) and 6 Ta (2 at 3.18 and 4 at 3.22 Å)", "Ta2": "5 B (2 at 2.37, 2 at 2.38 and 1 at 2.65 Å), 6 Ru (2 at 2.74, 2 at 2.75 and 2 at 2.87 Å) and 5 Ta (1 at 2.97, 2 at 3.18 and 2 at 3.22 Å)", "Ru1": "4 B (2 at 2.23 and 2 at 2.40 Å), 6 Ta (2 at 2.70 and 4 at 2.74 Å) and 4 Ru (2 at 2.71 and 2 at 3.18 Å) [RuB₄ tetrahedron, angles 91 to 118°]", "Ru2": "3 B (2 at 2.23 and 1 at 2.42 Å), 5 Ru at 2.70 to 3.18 Å and 6 Ta (2 at 2.74, 2 at 2.75 and 2 at 2.87 Å)", "B1": "6 Ru at 2.23 Å and 3 Ta (1 at 2.57 and 2 at 2.65 Å) [BRu₆Ta₃ tricapped trigonal prism]", "B2": "1 B at 1.93 Å, 6 Ta (2 at 2.37, 2 at 2.38 and 2 at 2.47 Å) and 2 Ru at 2.40 and 2.42 Å"}, "lowest_mixture_of_other_formulas": [{"formula": "Ta7Ru6B8", "space_group": "P6/m", "share_of_atoms": 0.636, "formation_energy_eV_per_atom": -0.707, "structure_is_from": "the Materials Project"}, {"formula": "Ta3Ru5B2", "space_group": "P4/mbm", "share_of_atoms": 0.303, "formation_energy_eV_per_atom": -0.583, "structure_is_from": "the Materials Project"}, {"formula": "TaB", "space_group": "Cmcm", "share_of_atoms": 0.061, "formation_energy_eV_per_atom": -0.884, "structure_is_from": "the Materials Project"}], "energy_above_that_mixture_meV_per_atom": 10}, "notes_on_the_results": {"notes": ["The crystal lies 15 meV per atom above another structure of this formula, one from the Materials Project in space group Pbam. That structure has a formation energy of −0.685 eV per atom and 12.1 Å³ per atom, and is listed with 36 atoms in its primitive cell. On its own mesh of k-points, that structure's gap is zero in r²SCAN. The Materials Project or the COD lists a sample in that space group.", "The relaxed crystal is itself among the listed phases, one from the Materials Project, and the Materials Project or the COD lists a sample in its space group.", "No lower state came from starting with parallel or opposed spins. The first, coarse run had moments, which died in the relaxation."]}, "run_times": {"relaxation_and_ground_state": ["r²SCAN single point, 14 runs: from 9 s (18 atoms, 216 k-points, light settings) to 1.9 min (18 atoms, 162 k-points, spin-polarised, light settings) on 4 vCPUs, summing to 11 min.", "r²SCAN relaxation, 3 runs (18 atoms): from 77 s (384 k-points, 6 steps) to 3.2 min (180 k-points, spin-polarised, 8 steps) on 4 vCPUs (Intel Xeon), summing to 7.1 min.", "r²SCAN single point with band energies (18 atoms, 210 k-points, bands at 210 k-points): 45 s on 4 vCPUs (Intel Xeon 6975P-C).", "r²SCAN single point with density of states (18 atoms, 135 k-points, 1,080-point k-mesh for the density of states): 15 s on 4 vCPUs (AMD EPYC 9R05).", "r²SCAN+SOC single point with density of states (18 atoms, 135 k-points, 1,080-point k-mesh for the density of states): 4 s on one H100 GPU.", "Together these used 77 vCPU-minutes and 4 s of an H100."]}}